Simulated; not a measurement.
{"formula": "ZnSnSb2", "space_group": "I-42d", "property": "lattice thermal conductivity", "of": {"temperature_K": 300}, "method": {"name": "the phonons' Boltzmann equation with three-phonon, four-phonon and isotope scattering, and wave-like tunnelling between branches, on forces from r²SCAN+rVV10", "program": "The DFT code, phono3py 4.13 and FourPhonon 1.3, with our own scripts for the force constants", "known_error": "In our test of r²SCAN near 300 K on 44 crystals that are bonded in three dimensions, it lay typically 13% above single crystals' measured values and 50% above polycrystals', and one in ten was off by a factor of 2."}, "notes": ["The crystal is taken as perfectly ordered, and any mixing of its elements on one kind of site, as in a solid solution, would usually lower the conductivity, and greatly if their masses differ widely.", "The conductivity is a mean over directions, for the perfect lattice as it is at 0 K, whether or not that survives to this temperature.", "The force constants were fitted to the forces in 140 randomly displaced supercells, without the long-range forces of Born charges, for which the crystal's gap in r²SCAN+rVV10 is too narrow.", "The strongest bonds set the cubic forces' share, which says little of a loosely held atom.", "The carriers' medians are weighted by the heat that each mode carries, and that of the free path needn't be the product of the other two. These medians follow whichever modes still carry the heat, so more scattering can raise them.", "Branches are counted from the lowest at each wavevector.", "The phonons' mesh has 1,210 wavevectors, and a listed mode's share of the heat is that of all its equivalent wavevectors together. The modes nearest Γ also stand for the longer waves that the mesh misses, so their shares, and those of the lowest frequencies, depend on the mesh. The four-phonon rates are sampled at random, so the lifetime and share of a mode that is scattered mostly that way can be far off.", "Tunnelling between branches is in the conductivity, and is left out of the shares of the heat and of the medians. Tunnelling isn't calculated again for any figure in grains, with one isotope or without four-phonon scattering.", "The grains' walls are taken to scatter every phonon.", "Wavevectors q are in the reciprocal axes of the conventional cell.", "The values leave out spin–orbit coupling.", "The remaining notes are on the crystal's structure and ground state.", "With spin–orbit coupling a gap in r²SCAN+rVV10 is usually too narrow, so it needn't be nearer the real one than the gap without."], "caution": "The crystal's structure or ground state is in some doubt; see the notes after the results.", "structure": {"cell": {"a": 6.28, "c": 12.601}, "sites": [["Zn", "4a", 0, 0, 0], ["Sn", "4b", 0, 0, 0.5], ["Sb", "8d", 0.2233, 0.25, 0.125]], "relaxed_in": "r²SCAN+rVV10", "starting_structure": "a calculated one from the Materials Project"}, "values": {"conductivity_W_per_m_K": 12, "conductivity_by_axis_W_per_m_K": {"a": 12, "b": 12, "c": 11}, "isotopically_pure_conductivity_W_per_m_K": 12, "conductivity_in_100_nm_grains_W_per_m_K": 5.1, "lattice_thermal_diffusivity_mm2_per_s": 9.4, "isochoric_heat_capacity_MJ_per_m3_K": 1.28, "heat_carriers": {"median_free_path_nm": 160, "median_speed_km_per_s": 2.0, "median_lifetime_ps": 80, "percent_of_heat_capacity_that_carries_half_the_heat": 1.2}, "frequency_below_which_heat_is_carried_cm-1": {"50%": 34, "90%": 74}, "percent_of_heat_by_frequency_cm-1": {"0 to 20": 26, "20 to 30": 18, "30 to 40": 17, "40 to 50": 14, "50 to 60": 9, "60 to 70": 5, "70 to 80": 3, "80 to 90": 2, "90 to 100": 1, "over 100": 5}, "percent_of_heat_by_branch": {"1": 26, "2": 26, "3": 20, "4": 4, "5": 3, "6": 4, "7 to 24": 16}, "modes_that_carry_the_most_heat": [{"branch": 3, "at": "q = (1/11, 0, 0)", "equivalent_wavevectors": 4, "frequency_cm-1": 17, "speed_km_per_s": 3.6, "lifetime_ps": 430, "percent_of_heat": 4.5}, {"branch": 3, "at": "q = (1/11, 0, 1/5)", "equivalent_wavevectors": 8, "frequency_cm-1": 28, "speed_km_per_s": 3.7, "lifetime_ps": 150, "percent_of_heat": 3.1}, {"branch": 2, "at": "q = (1/11, 0, 1/5)", "equivalent_wavevectors": 8, "frequency_cm-1": 17, "speed_km_per_s": 2.3, "lifetime_ps": 330, "percent_of_heat": 2.7}, {"branch": 1, "at": "q = (1/11, 0, 0)", "equivalent_wavevectors": 4, "frequency_cm-1": 11, "speed_km_per_s": 2.3, "lifetime_ps": 600, "percent_of_heat": 2.6}, {"branch": 2, "at": "q = (1/11, 0, 0)", "equivalent_wavevectors": 4, "frequency_cm-1": 12, "speed_km_per_s": 2.3, "lifetime_ps": 570, "percent_of_heat": 2.5}, {"branch": 1, "at": "q = (1/11, 0, 1/5)", "equivalent_wavevectors": 8, "frequency_cm-1": 12, "speed_km_per_s": 1.7, "lifetime_ps": 590, "percent_of_heat": 2.5}, {"branch": 3, "at": "q = (0, 0, 1/5)", "equivalent_wavevectors": 2, "frequency_cm-1": 19, "speed_km_per_s": 3.6, "lifetime_ps": 350, "percent_of_heat": 2.1}, {"branch": 3, "at": "q = (1/11, 1/11, 0)", "equivalent_wavevectors": 4, "frequency_cm-1": 27, "speed_km_per_s": 3.8, "lifetime_ps": 170, "percent_of_heat": 1.8}], "heat_capacity_weighted_anharmonic_linewidth_percent_of_frequency": 0.84, "cubic_forces_at_classical_thermal_displacements_percent_of_harmonic": 19, "four_phonon_percent_of_heat_carrying_phonons_scattering": 16, "tunnelling_percent_of_conductivity": 1}, "measured": ["Measured: thermal conductivity 4.1 W/(m K) (polycrystal, 85% dense, 295 K, less the electrons' part, laser flash)."], "ground_state": {"method": "r²SCAN+rVV10", "program": "dft", "energy_above_hull_meV_per_atom": 0, "magnetic_order": "none"}, "notes_on_the_results": {"notes": ["The conductivity would be 20% higher without four-phonon scattering, and unchanged in the relaxation-time approximation.", "Our own correction for the longest sound waves, which phono3py's mesh samples poorly, gives 12% of the conductivity.", "A separate calculation of its harmonic spectrum, by frozen waves, found no imaginary mode at its own wavevectors.", "The remaining notes are on the crystal's structure and ground state.", "In r²SCAN+rVV10, a gap as narrow as this crystal's is often half the real one, or less."]}, "run_times": {"this_property": ["Drawing of randomly displaced supercells: 1 s on 4 vCPUs (Intel Xeon).", "r²SCAN+rVV10 single point, 128 runs: from 12 s (24 atoms, 12 k-points) to 2.0 min (40 atoms, 9 k-points) on 16 vCPUs, summing to 70 min.", "r²SCAN+rVV10 single point, 16 runs (24 atoms, 9 k-points): 38 s to 1.9 min each on 4 vCPUs, summing to 19 min.", "phono3py and FourPhonon, phonon Boltzmann transport with three-phonon scattering and randomly sampled four-phonon processes, after a fit of force constants to given forces (8 atoms, 1,210 three-phonon q-points): 3.1 min on 16 vCPUs (AMD EPYC).", "Together these used 21 vCPU-hours."]}}